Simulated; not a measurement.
{"formula": "Th3PbC2", "space_group": "P6_3/mmc", "property": "band gap", "method": {"name": "HSE06, without phonons or spin–orbit coupling", "program": "dft", "known_error": "In our tests HSE06 closed several narrow gaps, of up to 0.3 eV, and an optical one of 0.75 eV. A zero can also be false where the real crystal has a lower symmetry."}, "structure": {"cell": {"a": 3.792, "c": 22.85}, "sites": [["Th", "2a", 0, 0, 0], ["Th", "4f", "1/3", "2/3", 0.1294], ["Pb", "2b", 0, 0, 0.25], ["C", "4f", "1/3", "2/3", 0.5733]], "relaxed_in": "r²SCAN", "starting_structure": "a calculated one from the Open Quantum Materials Database"}, "values": {"band_gap_eV": 0.0, "band_gap_with_spin_orbit_eV": null}, "ground_state": {"method": "r²SCAN", "program": "dft", "energy_above_hull_meV_per_atom": 0, "band_gap_eV": 0.0, "band_gap_with_spin_orbit_eV": 0.0, "magnetic_order": "none"}, "notes_on_the_results": {"notes": ["HSE06 with spin–orbit coupling wasn't run, since so plain a metal would have no gap with it either."]}, "run_times": {"this_property": ["HSE06 single point with band energies (12 atoms, 98 k-points, bands at 5 k-points): 77 s on 16 vCPUs (Intel Xeon)."]}}